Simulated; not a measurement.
{"material": "amorphous Er₂Zr₂O₇ on GaN", "family": "amorphous insulators on GaN and silicon carbide", "design": {"channel": "GaN", "host": "Er", "guest": "Zr", "share": 0.5, "nitrogen": 0}, "what": "one periodic stack of amorphous Er₂Zr₂O₇ and GaN(0001), with two interfaces", "formula": "Er18Ga120Zr18H18N120O72", "method": "Quenched from the melt with the learned potential PET-MAD, and partly relaxed in r²SCAN (our DFT code) with the channel's inner planes held. The barriers use this stack's line-up, HSE06 edges for the channel, and dielectric-dependent PBE0 edges for the vibrating glass. The channel is two mirrored halves, whose backs are capped with hydrogen and face each other across a gap.", "check_against_measurements": {"summary": "Barriers for holes were compared with 18 photoemission values from three groups, mostly of simple oxides on GaN. A change of insulator within one group's values was 0.63 eV off, against 1.03 eV for predicting no change, but among the metal oxides alone it was hardly better than predicting no change. Barriers for electrons failed the same check (1.6 eV off, no better than no change), and oxynitrides, the interface's own dipole and the other properties are unchecked.", "properties": {"barrier for holes": {"bar": "missed, with an error in a change of 0.63 eV, where 0.5 was allowed and predicting no change gives 1.03", "least_change_taken_as_resolved": "0.65 eV"}}, "failed": {"barrier for electrons": "an error in a change of 1.63 eV, against a bar of 0.50 and 1.60 for predicting no change"}}, "known_limit": "Against 12 measured cases on GaN and SiC, ten of this method's conduction edges were within about 0.8 eV, as often high as low. MgO's was about 3 eV too low, and that of an oxide of Al and Ti 1.5 eV too high. So a change in the barrier for electrons between insulators was no better than predicting none. Where our DFT code holds a lanthanide's 4f shell in the core, it uses pslibrary's PAW files with an added f projector. That projector was set by agreement with VASP, so a repeat in VASP isn't wholly independent.", "caveats": ["The learned potential treated Er as Y. DFT has Er with its 4f shell in the core, so the edges leave out any 4f levels.", "By our own rule, a cell is partly crystallised if its cations' strongest Bragg peak is over half a perfect crystal's. Glassy ones have 0.15 to 0.4 of it, and some lie between.", "The hybrid's gaps of these glasses can miss those of real films by about 2 eV either way. Silica's is 9.9 eV against a measured 8.9 (Afanas'ev and Stesmans, 2000), and MgO's barriers on GaN are 2.3 eV for holes and 0.1 for electrons, against a measured 1.2 and 2.8 (Supardan and colleagues, 2019)."], "caution": "Some of these results are doubtful; see the notes after them.", "against_photoemission": "This very pair wasn't compared. In the check's ZrO₂ on GaN, the insulator's conduction edge over the channel's valence edge is 0.32 eV below one group's measured value, and the barrier for holes is 0.75 eV above one group's measured value. This design may miss by another amount.", "quench_ps": 13.8, "partly_crystallised": false, "strongest_bragg_peak_of_the_cations": 0.47, "barriers_ev": {"electrons": 1.224, "holes": 1.462}, "r2scan_gap_at_one_k_point_ev": 2.262, "largest_force_left_ev_angstrom": 0.047, "structure_from_learned_potential": {"lattice_angstrom": [[9.567, 5.524, 0.0], [-9.567, 5.524, 0.0], [0.0, 0.0, 45.145]], "sites_fractional": [["Ga", 0.9984, 0.4939, 0.6213], ["Ga", 0.1626, 0.8286, 0.6207], ["Ga", 0.9958, 0.9951, 0.6216], ["Ga", 0.1658, 0.329, 0.6204], ["Ga", 0.3293, 0.6632, 0.6209], ["Ga", 0.3301, 0.163, 0.6204], ["Ga", 0.4942, 0.4921, 0.6229], ["Ga", 0.6619, 0.8306, 0.6226], ["Ga", 0.4974, 0.9967, 0.6204], ["Ga", 0.6637, 0.3295, 0.623], ["Ga", 0.831, 0.6602, 0.6223], ["Ga", 0.8315, 0.1636, 0.6219], ["N", 0.163, 0.6621, 0.607], ["N", 0.3302, 0.9963, 0.6068], ["N", 0.1627, 0.1608, 0.6069], ["N", 0.3319, 0.4962, 0.6071], ["N", 0.4976, 0.8303, 0.6071], ["N", 0.4973, 0.3299, 0.6074], ["N", 0.6627, 0.6618, 0.6091], ["N", 0.8282, 0.9959, 0.6075], ["N", 0.6651, 0.1647, 0.6077], ["N", 0.8318, 0.4954, 0.6077], ["N", 0.9954, 0.8273, 0.6072], ["N", 0.9984, 0.3283, 0.6069], ["Ga", 0.1662, 0.6659, 0.564], ["Ga", 0.333, 0.9996, 0.5638], ["Ga", 0.166, 0.1658, 0.5639], ["Ga", 0.3337, 0.4995, 0.5641], ["Ga", 0.5001, 0.8329, 0.564], ["Ga", 0.5002, 0.3334, 0.5643], ["Ga", 0.6663, 0.6662, 0.5649], ["Ga", 0.8325, 0.9995, 0.5644], ["Ga", 0.6668, 0.1669, 0.5644], ["Ga", 0.8331, 0.4994, 0.5644], ["Ga", 0.9993, 0.8324, 0.5641], ["Ga", 0.9997, 0.3326, 0.5639], ["N", 0.0, 0.5, 0.5498], ["N", 0.1667, 0.8333, 0.5498], ["N", 0.0, 0.0, 0.5498], ["N", 0.1667, 0.3333, 0.5498], ["N", 0.3333, 0.6667, 0.5498], ["N", 0.3333, 0.1667, 0.5498], ["N", 0.5, 0.5, 0.5498], ["N", 0.6667, 0.8333, 0.5498], ["N", 0.5, 0.0, 0.5498], ["N", 0.6667, 0.3333, 0.5498], ["N", 0.8333, 0.6667, 0.5498], ["N", 0.8333, 0.1667, 0.5498], ["Ga", 0.0, 0.5, 0.5064], ["Ga", 0.1667, 0.8333, 0.5064], ["Ga", 0.0, 0.0, 0.5064], ["Ga", 0.1667, 0.3333, 0.5064], ["Ga", 0.3333, 0.6667, 0.5064], ["Ga", 0.3333, 0.1667, 0.5064], ["Ga", 0.5, 0.5, 0.5064], ["Ga", 0.6667, 0.8333, 0.5064], ["Ga", 0.5, 0.0, 0.5064], ["Ga", 0.6667, 0.3333, 0.5064], ["Ga", 0.8333, 0.6667, 0.5064], ["Ga", 0.8333, 0.1667, 0.5064], ["N", 0.1667, 0.6667, 0.4923], ["N", 0.3333, 1.0, 0.4923], ["N", 0.1667, 0.1667, 0.4923], ["N", 0.3333, 0.5, 0.4923], ["N", 0.5, 0.8333, 0.4923], ["N", 0.5, 0.3333, 0.4923], ["N", 0.6667, 0.6667, 0.4923], ["N", 0.8333, 1.0, 0.4923], ["N", 0.6667, 0.1667, 0.4923], ["N", 0.8333, 0.5, 0.4923], ["N", 0.0, 0.8333, 0.4923], ["N", 1.0, 0.3333, 0.4923], ["Ga", 0.1667, 0.6667, 0.4489], ["Ga", 0.3333, 1.0, 0.4489], ["Ga", 0.1667, 0.1667, 0.4489], ["Ga", 0.3333, 0.5, 0.4489], ["Ga", 0.5, 0.8333, 0.4489], ["Ga", 0.5, 0.3333, 0.4489], ["Ga", 0.6667, 0.6667, 0.4489], ["Ga", 0.8333, 1.0, 0.4489], ["Ga", 0.6667, 0.1667, 0.4489], ["Ga", 0.8333, 0.5, 0.4489], ["Ga", 0.0, 0.8333, 0.4489], ["Ga", 1.0, 0.3333, 0.4489], ["N", 0.0, 0.5, 0.4347], ["N", 0.1667, 0.8333, 0.4347], ["N", 0.0, 0.0, 0.4347], ["N", 0.1667, 0.3333, 0.4347], ["N", 0.3333, 0.6667, 0.4347], ["N", 0.3333, 0.1667, 0.4347], ["N", 0.5, 0.5, 0.4347], ["N", 0.6667, 0.8333, 0.4347], ["N", 0.5, 0.0, 0.4347], ["N", 0.6667, 0.3333, 0.4347], ["N", 0.8333, 0.6667, 0.4347], ["N", 0.8333, 0.1667, 0.4347], ["Ga", 0.0, 0.5, 0.3914], ["Ga", 0.1667, 0.8333, 0.3914], ["Ga", 0.0, 0.0, 0.3914], ["Ga", 0.1667, 0.3333, 0.3914], ["Ga", 0.3333, 0.6667, 0.3914], ["Ga", 0.3333, 0.1667, 0.3914], ["Ga", 0.5, 0.5, 0.3914], ["Ga", 0.6667, 0.8333, 0.3914], ["Ga", 0.5, 0.0, 0.3914], ["Ga", 0.6667, 0.3333, 0.3914], ["Ga", 0.8333, 0.6667, 0.3914], ["Ga", 0.8333, 0.1667, 0.3914], ["N", 0.1667, 0.6667, 0.3772], ["N", 0.3333, 1.0, 0.3772], ["N", 0.1667, 0.1667, 0.3772], ["N", 0.3333, 0.5, 0.3772], ["N", 0.5, 0.8333, 0.3772], ["N", 0.5, 0.3333, 0.3772], ["N", 0.6667, 0.6667, 0.3772], ["N", 0.8333, 1.0, 0.3772], ["N", 0.6667, 0.1667, 0.3772], ["N", 0.8333, 0.5, 0.3772], ["N", 0.0, 0.8333, 0.3772], ["N", 1.0, 0.3333, 0.3772], ["H", 0.3333, 1.0, 0.3546], ["H", 0.1667, 0.1667, 0.3546], ["H", 0.3333, 0.5, 0.3546], ["H", 0.5, 0.8333, 0.3546], ["H", 0.6667, 0.6667, 0.3546], ["H", 0.6667, 0.1667, 0.3546], ["H", 0.8333, 0.5, 0.3546], ["H", 0.0, 0.8333, 0.3546], ["H", 1.0, 0.3333, 0.3546], ["Ga", 0.0079, 0.5097, 0.0007], ["Ga", 0.1666, 0.8432, 0.9988], ["Ga", 0.9993, 0.0056, 0.9995], ["Ga", 0.1756, 0.3438, 0.0001], ["Ga", 0.3386, 0.6744, 0.0007], ["Ga", 0.333, 0.1726, 0.0005], ["Ga", 0.5062, 0.505, 0.0007], ["Ga", 0.6693, 0.8452, 0.9979], ["Ga", 0.5024, 0.0078, 0.0002], ["Ga", 0.6708, 0.34, 0.001], ["Ga", 0.8374, 0.6739, 0.0016], ["Ga", 0.8372, 0.1761, 0.0004], ["N", 0.1733, 0.6786, 0.0137], ["N", 0.3351, 0.0065, 0.0139], ["N", 0.1664, 0.1722, 0.014], ["N", 0.3403, 0.5089, 0.0148], ["N", 0.5039, 0.8415, 0.014], ["N", 0.5024, 0.3367, 0.0144], ["N", 0.6699, 0.6768, 0.0134], ["N", 0.8353, 0.0079, 0.0139], ["N", 0.6692, 0.173, 0.0144], ["N", 0.8372, 0.5058, 0.0148], ["N", 0.0026, 0.8413, 0.0146], ["N", 0.006, 0.3412, 0.014], ["Ga", 0.1679, 0.6688, 0.0573], ["Ga", 0.3335, 0.0005, 0.0572], ["Ga", 0.1664, 0.1672, 0.0573], ["Ga", 0.3341, 0.501, 0.0577], ["Ga", 0.5012, 0.8345, 0.0573], ["Ga", 0.5002, 0.3335, 0.0576], ["Ga", 0.6668, 0.6685, 0.0571], ["Ga", 0.8336, 0.0006, 0.0571], ["Ga", 0.667, 0.1673, 0.0576], ["Ga", 0.8339, 0.5007, 0.0578], ["Ga", 0.001, 0.8347, 0.0576], ["Ga", 0.0008, 0.3342, 0.0573], ["N", 0.0, 0.5, 0.0717], ["N", 0.1667, 0.8333, 0.0717], ["N", 0.0, 0.0, 0.0717], ["N", 0.1667, 0.3333, 0.0717], ["N", 0.3333, 0.6667, 0.0717], ["N", 0.3333, 0.1667, 0.0717], ["N", 0.5, 0.5, 0.0717], ["N", 0.6667, 0.8333, 0.0717], ["N", 0.5, 0.0, 0.0717], ["N", 0.6667, 0.3333, 0.0717], ["N", 0.8333, 0.6667, 0.0717], ["N", 0.8333, 0.1667, 0.0717], ["Ga", 0.0, 0.5, 0.1151], ["Ga", 0.1667, 0.8333, 0.1151], ["Ga", 0.0, 0.0, 0.1151], ["Ga", 0.1667, 0.3333, 0.1151], ["Ga", 0.3333, 0.6667, 0.1151], ["Ga", 0.3333, 0.1667, 0.1151], ["Ga", 0.5, 0.5, 0.1151], ["Ga", 0.6667, 0.8333, 0.1151], ["Ga", 0.5, 0.0, 0.1151], ["Ga", 0.6667, 0.3333, 0.1151], ["Ga", 0.8333, 0.6667, 0.1151], ["Ga", 0.8333, 0.1667, 0.1151], ["N", 0.1667, 0.6667, 0.1292], ["N", 0.3333, 1.0, 0.1292], ["N", 0.1667, 0.1667, 0.1292], ["N", 0.3333, 0.5, 0.1292], ["N", 0.5, 0.8333, 0.1292], ["N", 0.5, 0.3333, 0.1292], ["N", 0.6667, 0.6667, 0.1292], ["N", 0.8333, 1.0, 0.1292], ["N", 0.6667, 0.1667, 0.1292], ["N", 0.8333, 0.5, 0.1292], ["N", 0.0, 0.8333, 0.1292], ["N", 1.0, 0.3333, 0.1292], ["Ga", 0.1667, 0.6667, 0.1726], ["Ga", 0.3333, 1.0, 0.1726], ["Ga", 0.1667, 0.1667, 0.1726], ["Ga", 0.3333, 0.5, 0.1726], ["Ga", 0.5, 0.8333, 0.1726], ["Ga", 0.5, 0.3333, 0.1726], ["Ga", 0.6667, 0.6667, 0.1726], ["Ga", 0.8333, 1.0, 0.1726], ["Ga", 0.6667, 0.1667, 0.1726], ["Ga", 0.8333, 0.5, 0.1726], ["Ga", 0.0, 0.8333, 0.1726], ["Ga", 1.0, 0.3333, 0.1726], ["N", 0.0, 0.5, 0.1868], ["N", 0.1667, 0.8333, 0.1868], ["N", 0.0, 0.0, 0.1868], ["N", 0.1667, 0.3333, 0.1868], ["N", 0.3333, 0.6667, 0.1868], ["N", 0.3333, 0.1667, 0.1868], ["N", 0.5, 0.5, 0.1868], ["N", 0.6667, 0.8333, 0.1868], ["N", 0.5, 0.0, 0.1868], ["N", 0.6667, 0.3333, 0.1868], ["N", 0.8333, 0.6667, 0.1868], ["N", 0.8333, 0.1667, 0.1868], ["Ga", 0.0, 0.5, 0.2301], ["Ga", 0.1667, 0.8333, 0.2301], ["Ga", 0.0, 0.0, 0.2301], ["Ga", 0.1667, 0.3333, 0.2301], ["Ga", 0.3333, 0.6667, 0.2301], ["Ga", 0.3333, 0.1667, 0.2301], ["Ga", 0.5, 0.5, 0.2301], ["Ga", 0.6667, 0.8333, 0.2301], ["Ga", 0.5, 0.0, 0.2301], ["Ga", 0.6667, 0.3333, 0.2301], ["Ga", 0.8333, 0.6667, 0.2301], ["Ga", 0.8333, 0.1667, 0.2301], ["N", 0.1667, 0.6667, 0.2443], ["N", 0.3333, 1.0, 0.2443], ["N", 0.1667, 0.1667, 0.2443], ["N", 0.3333, 0.5, 0.2443], ["N", 0.5, 0.8333, 0.2443], ["N", 0.5, 0.3333, 0.2443], ["N", 0.6667, 0.6667, 0.2443], ["N", 0.8333, 1.0, 0.2443], ["N", 0.6667, 0.1667, 0.2443], ["N", 0.8333, 0.5, 0.2443], ["N", 0.0, 0.8333, 0.2443], ["N", 1.0, 0.3333, 0.2443], ["H", 0.3333, 1.0, 0.2669], ["H", 0.1667, 0.1667, 0.2669], ["H", 0.3333, 0.5, 0.2669], ["H", 0.5, 0.8333, 0.2669], ["H", 0.6667, 0.6667, 0.2669], ["H", 0.6667, 0.1667, 0.2669], ["H", 0.8333, 0.5, 0.2669], ["H", 0.0, 0.8333, 0.2669], ["H", 1.0, 0.3333, 0.2669], ["O", 0.6805, 0.3567, 0.9592], ["O", 0.3567, 0.6826, 0.9588], ["O", 0.989, 0.6061, 0.8545], ["Er", 0.6318, 0.782, 0.7526], ["Zr", 0.8329, 0.8234, 0.6871], ["Zr", 0.4618, 0.6397, 0.6884], ["O", 0.2307, 0.661, 0.7622], ["O", 0.6894, 0.7056, 0.7919], ["Er", 0.0235, 0.2835, 0.93], ["Er", 0.8536, 0.895, 0.8091], ["Zr", 0.0077, 0.3208, 0.6868], ["O", 0.4881, 0.7999, 0.7177], ["O", 0.6825, 0.8784, 0.9569], ["O", 0.9528, 0.7889, 0.7156], ["O", 0.0608, 0.4709, 0.7201], ["O", 0.9328, 0.4157, 0.9072], ["O", 0.8445, 0.6725, 0.9608], ["O", 0.3387, 0.6577, 0.6609], ["O", 0.7433, 0.8213, 0.861], ["Zr", 0.4651, 0.1955, 0.7502], ["Er", 0.6295, 0.5577, 0.8752], ["O", 0.8827, 0.1014, 0.8297], ["O", 0.4777, 0.4745, 0.6651], ["Er", 0.7953, 0.4146, 0.8363], ["Er", 0.237, 0.0874, 0.8103], ["Er", 0.0283, 0.6447, 0.6943], ["O", 0.656, 0.3431, 0.6629], ["O", 0.5042, 0.4924, 0.96], ["O", 0.4548, 0.5838, 0.8508], ["O", 0.5131, 0.9034, 0.9003], ["O", 0.2255, 0.4794, 0.9049], ["O", 0.3168, 0.0064, 0.8462], ["Zr", 0.4954, 0.052, 0.8693], ["Zr", 0.2369, 0.4904, 0.7541], ["Er", 0.6576, 0.0217, 0.6933], ["O", 0.5257, 0.8961, 0.7768], ["O", 0.4442, 0.5822, 0.7614], ["O", 0.2717, 0.1039, 0.7169], ["Zr", 0.2916, 0.2817, 0.693], ["Er", 0.8036, 0.8021, 0.9301], ["O", 0.8345, 0.1894, 0.9591], ["O", 0.3175, 0.1734, 0.9594], ["O", 0.5073, 0.0132, 0.9589], ["O", 0.1692, 0.8292, 0.6616], ["O", 0.491, 0.3398, 0.7179], ["Zr", 0.3288, 0.9908, 0.6845], ["O", 0.3135, 0.4667, 0.7119], ["O", 0.6174, 0.1735, 0.9057], ["O", 0.031, 0.9229, 0.8354], ["Zr", 0.94, 0.107, 0.7446], ["O", 0.0138, 0.5282, 0.9604], ["O", 0.8845, 0.3438, 0.8033], ["O", 0.7906, 0.0039, 0.776], ["O", 0.1335, 0.1861, 0.9037], ["Zr", 0.0474, 0.2947, 0.813], ["O", 0.8368, 0.0591, 0.9065], ["Er", 0.4873, 0.5024, 0.8015], ["O", 0.651, 0.8254, 0.6646], ["O", 0.1637, 0.2078, 0.8375], ["O", 0.1726, 0.8746, 0.9577], ["Zr", 0.3877, 0.5429, 0.9366], ["Zr", 0.8493, 0.5082, 0.9386], ["O", 0.7925, 0.5957, 0.9058], ["O", 0.0317, 0.2983, 0.7661], ["Er", 0.494, 0.2527, 0.9292], ["O", 0.0072, 0.8984, 0.9009], ["O", 0.8161, 0.488, 0.7189], ["O", 0.6464, 0.6535, 0.7088], ["Zr", 0.6785, 0.0464, 0.9317], ["Zr", 0.3761, 0.8536, 0.7486], ["O", 0.0936, 0.2037, 0.7131], ["O", 0.9679, 0.9672, 0.6611], ["O", 0.2193, 0.8282, 0.7167], ["O", 0.4843, 0.0458, 0.7199], ["Er", 0.1212, 0.9311, 0.7418], ["O", 0.3123, 0.9936, 0.7705], ["O", 0.4522, 0.3801, 0.8974], ["O", 0.8352, 0.1704, 0.6632], ["O", 0.2469, 0.4267, 0.798], ["O", 0.2005, 0.3739, 0.9596], ["O", 0.6349, 0.1976, 0.8425], ["O", 0.8251, 0.6476, 0.6644], ["Er", 0.3253, 0.8442, 0.933], ["O", 0.4915, 0.9995, 0.6616], ["O", 0.3205, 0.1538, 0.6618], ["O", 0.9921, 0.9961, 0.9581], ["Er", 0.9665, 0.0455, 0.8703], ["O", 0.644, 0.2249, 0.7679], ["Zr", 0.5519, 0.7844, 0.8683], ["Er", 0.6699, 0.0815, 0.8036], ["Er", 0.2747, 0.3655, 0.8709], ["O", 0.5417, 0.9263, 0.8423], ["O", 0.0441, 0.0236, 0.7749], ["Er", 0.1162, 0.8386, 0.867], ["O", 0.1631, 0.3153, 0.6616], ["O", 0.0054, 0.4786, 0.6622], ["O", 0.6436, 0.4766, 0.8331], ["O", 0.5597, 0.678, 0.9083], ["O", 0.0951, 0.4037, 0.8518], ["O", 0.7978, 0.9417, 0.7185], ["O", 0.323, 0.032, 0.9074], ["Er", 0.8661, 0.3677, 0.7508], ["Zr", 0.0895, 0.5367, 0.8809], ["O", 0.4064, 0.2729, 0.7852], ["Zr", 0.1579, 0.0333, 0.9321], ["Zr", 0.6628, 0.4743, 0.6926], ["O", 0.8397, 0.2003, 0.7211], ["O", 0.2155, 0.7359, 0.8923]]}, "structure_after_r2scan": {"lattice_angstrom": [[9.567, 5.524, 0.0], [-9.567, 5.524, 0.0], [0.0, 0.0, 45.145]], "sites_fractional": [["Ga", 0.9987, 0.493, 0.6219], ["Ga", 0.1629, 0.8267, 0.6213], ["Ga", 0.9956, 0.9932, 0.6219], ["Ga", 0.1661, 0.3277, 0.6209], ["Ga", 0.3308, 0.662, 0.6212], ["Ga", 0.3306, 0.1615, 0.6209], ["Ga", 0.4946, 0.4907, 0.6232], ["Ga", 0.6626, 0.8293, 0.6231], ["Ga", 0.4984, 0.9957, 0.621], ["Ga", 0.6642, 0.3288, 0.623], ["Ga", 0.8313, 0.6586, 0.6227], ["Ga", 0.8312, 0.1618, 0.6222], ["N", 0.1638, 0.6608, 0.6074], ["N", 0.3308, 0.9949, 0.6073], ["N", 0.1631, 0.1596, 0.6074], ["N", 0.3322, 0.4946, 0.6074], ["N", 0.4986, 0.8297, 0.6073], ["N", 0.4975, 0.3285, 0.6076], ["N", 0.6632, 0.6607, 0.6093], ["N", 0.8287, 0.9947, 0.6077], ["N", 0.6655, 0.1638, 0.6079], ["N", 0.8324, 0.4944, 0.6079], ["N", 0.9961, 0.8259, 0.6075], ["N", 0.9986, 0.3271, 0.6075], ["Ga", 0.1663, 0.6659, 0.5642], ["Ga", 0.333, 0.9993, 0.5641], ["Ga", 0.166, 0.1656, 0.5641], ["Ga", 0.3336, 0.4993, 0.5642], ["Ga", 0.5003, 0.833, 0.5642], ["Ga", 0.5, 0.3332, 0.5644], ["Ga", 0.6662, 0.6659, 0.5651], ["Ga", 0.8325, 0.9994, 0.5645], ["Ga", 0.6669, 0.1668, 0.5645], ["Ga", 0.8333, 0.4995, 0.5646], ["Ga", 0.9993, 0.8322, 0.5644], ["Ga", 0.9998, 0.3325, 0.5642], ["N", 0.0, 0.5, 0.5498], ["N", 0.1667, 0.8333, 0.5498], ["N", 0.0, 0.0, 0.5498], ["N", 0.1667, 0.3333, 0.5498], ["N", 0.3333, 0.6667, 0.5498], ["N", 0.3333, 0.1667, 0.5498], ["N", 0.5, 0.5, 0.5498], ["N", 0.6667, 0.8333, 0.5498], ["N", 0.5, 0.0, 0.5498], ["N", 0.6667, 0.3333, 0.5498], ["N", 0.8333, 0.6667, 0.5498], ["N", 0.8333, 0.1667, 0.5498], ["Ga", 0.0, 0.5, 0.5064], ["Ga", 0.1667, 0.8333, 0.5064], ["Ga", 0.0, 0.0, 0.5064], ["Ga", 0.1667, 0.3333, 0.5064], ["Ga", 0.3333, 0.6667, 0.5064], ["Ga", 0.3333, 0.1667, 0.5064], ["Ga", 0.5, 0.5, 0.5064], ["Ga", 0.6667, 0.8333, 0.5064], ["Ga", 0.5, 0.0, 0.5064], ["Ga", 0.6667, 0.3333, 0.5064], ["Ga", 0.8333, 0.6667, 0.5064], ["Ga", 0.8333, 0.1667, 0.5064], ["N", 0.1667, 0.6667, 0.4923], ["N", 0.3333, 1.0, 0.4923], ["N", 0.1667, 0.1667, 0.4923], ["N", 0.3333, 0.5, 0.4923], ["N", 0.5, 0.8333, 0.4923], ["N", 0.5, 0.3333, 0.4923], ["N", 0.6667, 0.6667, 0.4923], ["N", 0.8333, 1.0, 0.4923], ["N", 0.6667, 0.1667, 0.4923], ["N", 0.8333, 0.5, 0.4923], ["N", 0.0, 0.8333, 0.4923], ["N", 1.0, 0.3333, 0.4923], ["Ga", 0.1667, 0.6667, 0.4489], ["Ga", 0.3333, 1.0, 0.4489], ["Ga", 0.1667, 0.1667, 0.4489], ["Ga", 0.3333, 0.5, 0.4489], ["Ga", 0.5, 0.8333, 0.4489], ["Ga", 0.5, 0.3333, 0.4489], ["Ga", 0.6667, 0.6667, 0.4489], ["Ga", 0.8333, 1.0, 0.4489], ["Ga", 0.6667, 0.1667, 0.4489], ["Ga", 0.8333, 0.5, 0.4489], ["Ga", 0.0, 0.8333, 0.4489], ["Ga", 1.0, 0.3333, 0.4489], ["N", 0.0, 0.5, 0.4347], ["N", 0.1667, 0.8333, 0.4347], ["N", 0.0, 0.0, 0.4347], ["N", 0.1667, 0.3333, 0.4347], ["N", 0.3333, 0.6667, 0.4347], ["N", 0.3333, 0.1667, 0.4347], ["N", 0.5, 0.5, 0.4347], ["N", 0.6667, 0.8333, 0.4347], ["N", 0.5, 0.0, 0.4347], ["N", 0.6667, 0.3333, 0.4347], ["N", 0.8333, 0.6667, 0.4347], ["N", 0.8333, 0.1667, 0.4347], ["Ga", 0.0, 0.5, 0.3914], ["Ga", 0.1667, 0.8333, 0.3914], ["Ga", 0.0, 0.0, 0.3914], ["Ga", 0.1667, 0.3333, 0.3914], ["Ga", 0.3333, 0.6667, 0.3914], ["Ga", 0.3333, 0.1667, 0.3914], ["Ga", 0.5, 0.5, 0.3914], ["Ga", 0.6667, 0.8333, 0.3914], ["Ga", 0.5, 0.0, 0.3914], ["Ga", 0.6667, 0.3333, 0.3914], ["Ga", 0.8333, 0.6667, 0.3914], ["Ga", 0.8333, 0.1667, 0.3914], ["N", 0.1667, 0.6667, 0.3772], ["N", 0.3333, 1.0, 0.3772], ["N", 0.1667, 0.1667, 0.3772], ["N", 0.3333, 0.5, 0.3772], ["N", 0.5, 0.8333, 0.3772], ["N", 0.5, 0.3333, 0.3772], ["N", 0.6667, 0.6667, 0.3772], ["N", 0.8333, 1.0, 0.3772], ["N", 0.6667, 0.1667, 0.3772], ["N", 0.8333, 0.5, 0.3772], ["N", 0.0, 0.8333, 0.3772], ["N", 1.0, 0.3333, 0.3772], ["H", 0.3333, 1.0, 0.3546], ["H", 0.1667, 0.1667, 0.3546], ["H", 0.3333, 0.5, 0.3546], ["H", 0.5, 0.8333, 0.3546], ["H", 0.6667, 0.6667, 0.3546], ["H", 0.6667, 0.1667, 0.3546], ["H", 0.8333, 0.5, 0.3546], ["H", 0.0, 0.8333, 0.3546], ["H", 1.0, 0.3333, 0.3546], ["Ga", 0.0064, 0.5084, 0.0006], ["Ga", 0.1669, 0.8407, 0.9984], ["Ga", 0.9989, 0.0028, 0.9989], ["Ga", 0.1733, 0.3415, 0.9995], ["Ga", 0.3379, 0.673, 0.0005], ["Ga", 0.3329, 0.1709, 0.9996], ["Ga", 0.5045, 0.5029, 0.0006], ["Ga", 0.6696, 0.8424, 0.9974], ["Ga", 0.5024, 0.0057, 0.9995], ["Ga", 0.6694, 0.3379, 0.0002], ["Ga", 0.8362, 0.6715, 0.0006], ["Ga", 0.8373, 0.1743, 0.9996], ["N", 0.1728, 0.6768, 0.0137], ["N", 0.3354, 0.0051, 0.0136], ["N", 0.1662, 0.1703, 0.0134], ["N", 0.3386, 0.5068, 0.0145], ["N", 0.5044, 0.8399, 0.0136], ["N", 0.5016, 0.3348, 0.0141], ["N", 0.6694, 0.6746, 0.0132], ["N", 0.8353, 0.006, 0.0135], ["N", 0.6694, 0.1716, 0.0137], ["N", 0.8353, 0.5038, 0.0145], ["N", 0.0022, 0.8386, 0.014], ["N", 0.0047, 0.3396, 0.0137], ["Ga", 0.1678, 0.6686, 0.0572], ["Ga", 0.3336, 0.0004, 0.057], ["Ga", 0.1663, 0.1669, 0.057], ["Ga", 0.3338, 0.5008, 0.0576], ["Ga", 0.5012, 0.8344, 0.0571], ["Ga", 0.5001, 0.3331, 0.0575], ["Ga", 0.6671, 0.6684, 0.0569], ["Ga", 0.8335, 0.0004, 0.0569], ["Ga", 0.667, 0.1671, 0.0572], ["Ga", 0.8334, 0.5004, 0.0576], ["Ga", 0.0008, 0.8343, 0.0573], ["Ga", 0.0006, 0.3339, 0.0572], ["N", 0.0, 0.5, 0.0717], ["N", 0.1667, 0.8333, 0.0717], ["N", 0.0, 0.0, 0.0717], ["N", 0.1667, 0.3333, 0.0717], ["N", 0.3333, 0.6667, 0.0717], ["N", 0.3333, 0.1667, 0.0717], ["N", 0.5, 0.5, 0.0717], ["N", 0.6667, 0.8333, 0.0717], ["N", 0.5, 0.0, 0.0717], ["N", 0.6667, 0.3333, 0.0717], ["N", 0.8333, 0.6667, 0.0717], ["N", 0.8333, 0.1667, 0.0717], ["Ga", 0.0, 0.5, 0.1151], ["Ga", 0.1667, 0.8333, 0.1151], ["Ga", 0.0, 0.0, 0.1151], ["Ga", 0.1667, 0.3333, 0.1151], ["Ga", 0.3333, 0.6667, 0.1151], ["Ga", 0.3333, 0.1667, 0.1151], ["Ga", 0.5, 0.5, 0.1151], ["Ga", 0.6667, 0.8333, 0.1151], ["Ga", 0.5, 0.0, 0.1151], ["Ga", 0.6667, 0.3333, 0.1151], ["Ga", 0.8333, 0.6667, 0.1151], ["Ga", 0.8333, 0.1667, 0.1151], ["N", 0.1667, 0.6667, 0.1292], ["N", 0.3333, 1.0, 0.1292], ["N", 0.1667, 0.1667, 0.1292], ["N", 0.3333, 0.5, 0.1292], ["N", 0.5, 0.8333, 0.1292], ["N", 0.5, 0.3333, 0.1292], ["N", 0.6667, 0.6667, 0.1292], ["N", 0.8333, 1.0, 0.1292], ["N", 0.6667, 0.1667, 0.1292], ["N", 0.8333, 0.5, 0.1292], ["N", 0.0, 0.8333, 0.1292], ["N", 1.0, 0.3333, 0.1292], ["Ga", 0.1667, 0.6667, 0.1726], ["Ga", 0.3333, 1.0, 0.1726], ["Ga", 0.1667, 0.1667, 0.1726], ["Ga", 0.3333, 0.5, 0.1726], ["Ga", 0.5, 0.8333, 0.1726], ["Ga", 0.5, 0.3333, 0.1726], ["Ga", 0.6667, 0.6667, 0.1726], ["Ga", 0.8333, 1.0, 0.1726], ["Ga", 0.6667, 0.1667, 0.1726], ["Ga", 0.8333, 0.5, 0.1726], ["Ga", 0.0, 0.8333, 0.1726], ["Ga", 1.0, 0.3333, 0.1726], ["N", 0.0, 0.5, 0.1868], ["N", 0.1667, 0.8333, 0.1868], ["N", 0.0, 0.0, 0.1868], ["N", 0.1667, 0.3333, 0.1868], ["N", 0.3333, 0.6667, 0.1868], ["N", 0.3333, 0.1667, 0.1868], ["N", 0.5, 0.5, 0.1868], ["N", 0.6667, 0.8333, 0.1868], ["N", 0.5, 0.0, 0.1868], ["N", 0.6667, 0.3333, 0.1868], ["N", 0.8333, 0.6667, 0.1868], ["N", 0.8333, 0.1667, 0.1868], ["Ga", 0.0, 0.5, 0.2301], ["Ga", 0.1667, 0.8333, 0.2301], ["Ga", 0.0, 0.0, 0.2301], ["Ga", 0.1667, 0.3333, 0.2301], ["Ga", 0.3333, 0.6667, 0.2301], ["Ga", 0.3333, 0.1667, 0.2301], ["Ga", 0.5, 0.5, 0.2301], ["Ga", 0.6667, 0.8333, 0.2301], ["Ga", 0.5, 0.0, 0.2301], ["Ga", 0.6667, 0.3333, 0.2301], ["Ga", 0.8333, 0.6667, 0.2301], ["Ga", 0.8333, 0.1667, 0.2301], ["N", 0.1667, 0.6667, 0.2443], ["N", 0.3333, 1.0, 0.2443], ["N", 0.1667, 0.1667, 0.2443], ["N", 0.3333, 0.5, 0.2443], ["N", 0.5, 0.8333, 0.2443], ["N", 0.5, 0.3333, 0.2443], ["N", 0.6667, 0.6667, 0.2443], ["N", 0.8333, 1.0, 0.2443], ["N", 0.6667, 0.1667, 0.2443], ["N", 0.8333, 0.5, 0.2443], ["N", 0.0, 0.8333, 0.2443], ["N", 1.0, 0.3333, 0.2443], ["H", 0.3333, 1.0, 0.2669], ["H", 0.1667, 0.1667, 0.2669], ["H", 0.3333, 0.5, 0.2669], ["H", 0.5, 0.8333, 0.2669], ["H", 0.6667, 0.6667, 0.2669], ["H", 0.6667, 0.1667, 0.2669], ["H", 0.8333, 0.5, 0.2669], ["H", 0.0, 0.8333, 0.2669], ["H", 1.0, 0.3333, 0.2669], ["O", 0.6766, 0.3503, 0.9582], ["O", 0.3536, 0.6814, 0.9585], ["O", 0.9902, 0.5943, 0.8544], ["Er", 0.6322, 0.7777, 0.7536], ["Zr", 0.8338, 0.8184, 0.6877], ["Zr", 0.4642, 0.6356, 0.6891], ["O", 0.2349, 0.6548, 0.7632], ["O", 0.691, 0.7024, 0.7923], ["Er", 0.023, 0.2705, 0.9287], ["Er", 0.8586, 0.8908, 0.8085], ["Zr", 0.0059, 0.3173, 0.6869], ["O", 0.4914, 0.7959, 0.7185], ["O", 0.6836, 0.8697, 0.9561], ["O", 0.9572, 0.7862, 0.7158], ["O", 0.059, 0.4651, 0.7205], ["O", 0.9364, 0.4059, 0.9078], ["O", 0.8378, 0.6669, 0.9597], ["O", 0.3438, 0.6555, 0.6611], ["O", 0.7463, 0.8133, 0.8615], ["Zr", 0.4662, 0.1885, 0.7512], ["Er", 0.6286, 0.5459, 0.8747], ["O", 0.8847, 0.0901, 0.8298], ["O", 0.4789, 0.4717, 0.6654], ["Er", 0.7954, 0.4037, 0.8367], ["Er", 0.2367, 0.0772, 0.8108], ["Er", 0.0291, 0.6401, 0.6956], ["O", 0.6578, 0.3413, 0.6631], ["O", 0.4974, 0.4881, 0.96], ["O", 0.4577, 0.5707, 0.8504], ["O", 0.513, 0.8926, 0.9], ["O", 0.2284, 0.4682, 0.9043], ["O", 0.3129, 0.9913, 0.8462], ["Zr", 0.4953, 0.0404, 0.8684], ["Zr", 0.239, 0.4837, 0.7549], ["Er", 0.6579, 0.0149, 0.694], ["O", 0.5291, 0.8917, 0.7773], ["O", 0.447, 0.5782, 0.7626], ["O", 0.2695, 0.0961, 0.7176], ["Zr", 0.2913, 0.2762, 0.6937], ["Er", 0.804, 0.7958, 0.9289], ["O", 0.8379, 0.1832, 0.9582], ["O", 0.3198, 0.1685, 0.9584], ["O", 0.5084, 0.0087, 0.9582], ["O", 0.1695, 0.8239, 0.6624], ["O", 0.4919, 0.3315, 0.7185], ["Zr", 0.3292, 0.9852, 0.6851], ["O", 0.3162, 0.462, 0.7127], ["O", 0.6187, 0.1628, 0.9052], ["O", 0.0319, 0.9139, 0.8353], ["Zr", 0.9404, 0.1011, 0.7446], ["O", 0.0112, 0.5312, 0.9606], ["O", 0.8828, 0.3328, 0.8038], ["O", 0.7924, 0.9963, 0.7763], ["O", 0.1341, 0.1778, 0.9029], ["Zr", 0.0496, 0.2856, 0.8135], ["O", 0.84, 0.0503, 0.9062], ["Er", 0.4914, 0.4971, 0.8019], ["O", 0.6529, 0.8234, 0.6651], ["O", 0.1652, 0.1965, 0.8379], ["O", 0.1748, 0.8688, 0.9573], ["Zr", 0.3842, 0.5413, 0.9369], ["Zr", 0.8477, 0.502, 0.9379], ["O", 0.7942, 0.5889, 0.9045], ["O", 0.0304, 0.2917, 0.7664], ["Er", 0.4937, 0.2389, 0.9279], ["O", 0.009, 0.8898, 0.9003], ["O", 0.8182, 0.4821, 0.7196], ["O", 0.6482, 0.6492, 0.7097], ["Zr", 0.6802, 0.0385, 0.931], ["Zr", 0.3778, 0.8478, 0.7493], ["O", 0.0941, 0.1996, 0.7135], ["O", 0.9672, 0.9618, 0.6614], ["O", 0.219, 0.8205, 0.7177], ["O", 0.4844, 0.039, 0.7204], ["Er", 0.124, 0.9249, 0.7425], ["O", 0.3115, 0.9864, 0.771], ["O", 0.4573, 0.361, 0.8946], ["O", 0.8334, 0.1651, 0.6637], ["O", 0.2489, 0.4151, 0.7983], ["O", 0.1933, 0.3681, 0.9591], ["O", 0.6348, 0.1883, 0.842], ["O", 0.8246, 0.6436, 0.6648], ["Er", 0.3272, 0.842, 0.9323], ["O", 0.4937, 0.9962, 0.6623], ["O", 0.3216, 0.1496, 0.6624], ["O", 0.9923, 0.9901, 0.9574], ["Er", 0.9688, 0.0347, 0.8698], ["O", 0.646, 0.2159, 0.7682], ["Zr", 0.5542, 0.7738, 0.868], ["Er", 0.6746, 0.0744, 0.8037], ["Er", 0.2769, 0.3532, 0.8711], ["O", 0.5468, 0.9183, 0.842], ["O", 0.0458, 0.0153, 0.7753], ["Er", 0.1112, 0.8245, 0.8665], ["O", 0.1631, 0.3131, 0.6622], ["O", 0.0051, 0.4774, 0.6628], ["O", 0.6509, 0.4722, 0.8326], ["O", 0.5588, 0.6651, 0.9078], ["O", 0.0985, 0.3933, 0.8521], ["O", 0.7959, 0.9362, 0.719], ["O", 0.3259, 0.0245, 0.9078], ["Er", 0.8656, 0.3587, 0.7512], ["Zr", 0.0916, 0.5273, 0.8811], ["O", 0.4075, 0.2648, 0.7864], ["Zr", 0.1583, 0.0254, 0.9318], ["Zr", 0.6641, 0.4691, 0.6934], ["O", 0.8382, 0.1939, 0.7215], ["O", 0.2123, 0.7279, 0.8929]]}, "definitions": "The barrier for holes is the channel's valence edge less the insulator's, and that for electrons is the insulator's conduction edge less the channel's. By our own rule, the glass's valence edge passes over one filled level for every 20 anions, which in oxides usually puts it 0.2 to 0.7 eV under the highest, and with nitrogen can put it further. Its conduction edge passes over up to as many empty levels that are spread over fewer than ten atoms.", "notes_on_the_results": {"caveats": ["Half or more of this design's stacks partly crystallised, so its mean barriers aren't those of a wholly amorphous insulator."]}, "run_times": ["r²SCAN and HSE06 on the channel's crystal in our DFT code (4 atoms): 11 s on 16 vCPUs (Intel Xeon).", "melt, quench and vibrations of the glass with PET-MAD, 6 runs (99 atoms): 2,040 to 2,109 s each on 4 vCPUs (AMD EPYC).", "r²SCAN relaxation of the glass in our DFT code, 6 runs (99 atoms): 225 to 814 s each on 16 vCPUs (AMD EPYC, Intel Xeon).", "levels of the glass in our DFT code, once with HSE06 and twice with dielectric-dependent PBE0, 6 runs (99 atoms): 215 to 430 s each on 16 vCPUs (AMD EPYC, Intel Xeon).", "melt and quench of the insulator on the channel with PET-MAD, 10 runs (276 atoms): 1,455 to 6,956 s each on 16 vCPUs (AMD EPYC).", "r²SCAN relaxation of the stack in our DFT code, 10 runs (366 atoms): 337 to 1,085 s each on 16 vCPUs (AMD EPYC, Intel Xeon)."]}